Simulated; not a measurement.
{"material": "amorphous Zr₉₄Sc₆ oxide", "nominal_atomic_percent": {"O": 66.33, "Sc": 2.02, "Zr": 31.65}, "how_its_cells_were_made": "The learned potential PET-MAD-S 1.6 cooled 6 melts of about 101 atoms (starting temperature 3600 to 4100 K) at 79 to 270 K/ps, with its pressure corrected to DFT's, to 45% of their starting temperature, and then to 300 K in a few ps. VASP, in r²SCAN+rVV10 without spin, then relaxed each glass's atoms and volume at 0 K. Springs kept the hot anions from pairing. So fast a quench leaves more disorder than a real glass has, and the composition may really crystallise or unmix.", "cell": "Number 4 of 6. One cell's values scatter about the glass's.", "atoms_in_the_cell": {"O": 67, "Sc": 2, "Zr": 32}, "structure": {"method": "A learned potential's quench, last relaxed in r²SCAN+rVV10 by our DFT code.", "cubic_cell_side_angstrom": 10.756, "positions_angstrom": {"O": [[5.87, 0.27, 0.43], [7.67, 10.41, 6.81], [5.66, 7.86, 10.37], [2.37, 8.83, 3.35], [6.63, 5.08, 7.18], [10.29, 1.08, 9.73], [3.24, 7.64, 0.88], [5.36, 9.72, 5.98], [7.01, 7.99, 8.12], [10.58, 7.03, 9.96], [4.06, 4.52, 5.04], [0.15, 8.98, 4.98], [6.18, 6.19, 1.85], [3.75, 5.25, 2.29], [3.95, 7.01, 4.22], [8.38, 4.93, 2.62], [6.62, 3.51, 1.36], [3.13, 10.46, 0.6], [4.01, 4.6, 7.61], [5.65, 9.55, 2.52], [2.89, 4.77, 10.68], [1.16, 5.24, 1.69], [9.63, 2.7, 7.64], [1.22, 0.66, 3.73], [7.1, 2.45, 6.96], [5.02, 9.98, 8.77], [0.62, 7.82, 1.81], [2.33, 7.98, 6.13], [4.16, 2.52, 0.37], [6.68, 6.7, 4.52], [7.95, 5.87, 9.32], [3.75, 6.97, 9.13], [7.56, 9.06, 4.3], [3.69, 2.24, 2.95], [1.24, 4.1, 8.89], [7.22, 0.68, 9.1], [1.39, 5.56, 6.63], [9.66, 5.39, 7.39], [9.6, 6.55, 4.1], [5.69, 4.99, 10.06], [8.62, 6.93, 1.08], [0.21, 10.3, 1.0], [1.34, 2.34, 5.93], [2.64, 10.55, 6.03], [1.28, 6.11, 4.19], [3.86, 0.01, 3.9], [7.88, 9.41, 0.82], [9.76, 2.86, 2.63], [4.57, 1.76, 6.1], [4.98, 7.12, 6.66], [5.2, 2.37, 8.68], [1.17, 2.36, 0.71], [0.2, 7.92, 7.54], [2.4, 1.66, 8.92], [8.99, 0.78, 4.13], [8.8, 7.85, 6.3], [1.36, 3.32, 3.42], [6.42, 3.83, 4.4], [8.22, 1.39, 1.3], [10.39, 0.02, 6.85], [10.14, 3.93, 5.06], [7.97, 3.19, 9.92], [9.83, 4.4, 0.26], [1.95, 9.64, 9.07], [9.33, 9.0, 2.68], [8.98, 9.12, 9.38], [6.31, 1.29, 3.02]], "Sc": [[9.04, 0.82, 8.12], [9.11, 9.91, 5.44]], "Zr": [[3.26, 6.06, 6.14], [3.69, 8.89, 9.95], [10.48, 4.84, 3.22], [9.13, 7.33, 8.32], [5.67, 6.44, 8.52], [2.29, 6.93, 2.64], [9.82, 8.56, 0.55], [2.6, 3.46, 1.79], [9.75, 2.32, 0.46], [8.16, 4.07, 8.04], [8.07, 7.22, 3.06], [6.2, 2.11, 10.48], [7.7, 5.14, 0.52], [6.9, 9.5, 9.86], [5.48, 3.57, 6.34], [5.34, 5.46, 3.66], [3.7, 9.08, 4.95], [3.4, 3.31, 9.24], [4.53, 0.44, 2.04], [1.54, 0.59, 10.35], [5.87, 0.57, 7.34], [0.09, 7.0, 5.7], [2.95, 1.57, 4.79], [0.57, 9.61, 2.96], [1.26, 9.6, 7.11], [0.44, 3.82, 7.01], [7.46, 10.38, 2.58], [10.64, 2.03, 4.35], [7.6, 2.84, 2.97], [6.72, 8.2, 6.02], [4.51, 6.13, 0.51], [0.77, 5.34, 10.4]]}}, "density": {"method": "The volume that VASP's r²SCAN+rVV10 gave after the learned potential's quench.", "known_error": "It was 4% from the measured density (root mean square) in 45 oxide glasses and dense films.", "g_per_cm3": 5.45}, "thermal_conductivity": {"method": "Calculated by the harmonic theory of Allen and Feldman, in r²SCAN+rVV10 without spin, by our plane-wave PAW DFT code. That relaxed the cell's atoms again at its volume, to 0.003 eV/Å, and found its force constants by perturbation theory, at 500 eV and Γ. They were interpolated to 4×4×4 wavevectors, with the long-ranged forces of the Born charges. A mode's diffusivity sums its couplings to the others by the heat flux, and we gave that sum's delta function a Gaussian's standard deviation of 1.1 meV, which is four spacings of the lower half of the modes. The modes have Bose–Einstein statistics, and the structure is frozen at every temperature. Anharmonicity, the long free paths of sound waves, any electrons' heat and a film's interfaces are left out.", "known_error": "It usually reads low, and it failed its check on films. For about 55 bulk oxide glasses at room temperature, it gave a median 0.8 of the measured value, and 0.65 to 1.1 for eight in ten. About a quarter of those were measured as diffusivities, which we multiplied by our own heat capacities. For 19 oxide and nitride films the median was 0.8 too, but that range was 0.5 to 1.6, and it predicted the changes between one laboratory's films no better than assuming none. In–Zn and In–Ga–Zn oxides read 0.45 to 0.75, and no oxide of Hf or Zr could be checked. Other temperatures are nearly unchecked, and the cold values can be much lower still, as Si₃N₄'s was at 100 K.", "at_300_k_w_per_m_k": 1.05, "along_x_y_and_z_at_300_k_w_per_m_k": [1.07, 1.06, 1.01], "by_temperature_w_per_m_k": {"100 K": 0.497, "150 K": 0.716, "200 K": 0.869, "250 K": 0.973, "300 K": 1.05, "400 K": 1.13, "500 K": 1.18, "600 K": 1.21}}, "dielectric_response": {"method": "Perturbation theory in r²SCAN+rVV10 by our DFT code, on a shifted 2×2×2 mesh, with the ions' part from the harmonic modes at Γ. One soft mode can dominate that part in a cell.", "known_error": "These weren't themselves checked against measurements. In 356 oxide cells both constants were a median 2% above those of a method in VASP, whose static constant erred by about 25% against measured oxides. That one was 1.6 to 1.8 times too high for five of nine films with much La or Zr, and only 0.4 to 0.6 of the four highest measured constants, those of Nb₂O₅, SrTa₂O₆, LaLuO₃ and a bismuth borate.", "electronic_dielectric_constant": 4.74, "static_dielectric_constant": 23.1, "mean_born_charges_e": {"O": -2.59, "Sc": 4.05, "Zr": 5.16}}, "notes_on_the_results": {"remarks": ["1 of the 6 melts showed Bragg peaks at first, and ended amorphous only when cooled again, faster."]}, "run_times": ["r²SCAN+rVV10 relaxation, perturbation theory with a field and Allen–Feldman sums in our DFT code (101 atoms): 577 s on 16 vCPUs (AMD EPYC)."]}